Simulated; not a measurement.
{"material": "amorphous Si₈₅B₁₅ at 2.456 g/cm³", "nominal_atomic_percent": {"B": 15.0, "Si": 85.0}, "how_its_cells_were_made": "Learned potentials (NEPs) cooled 6 melts of about 100 atoms (starting temperature 2300 to 2600 K) at 5.1 to 360 K/ps, at the stated density. Of several coolings of each, the amorphous one of lowest energy was annealed by the learned potential PET-MAD. The amorphous ones were 6 from NEP89. VASP, in r²SCAN+rVV10 without spin, then relaxed each glass's atoms at 0 K. Springs hindered gas molecules from forming while it was hot. The density is an input. So fast a quench leaves far more dangling bonds than a real film has, and the composition may really crystallise or unmix.", "cell": "Number 4 of 6. One cell's values scatter about the glass's.", "atoms_in_the_cell": {"B": 14, "Si": 83}, "structure": {"method": "A learned potential's quench, last relaxed in r²SCAN+rVV10 by our DFT code.", "cubic_cell_side_angstrom": 11.884, "positions_angstrom": {"B": [[2.0, 9.78, 0.34], [11.88, 1.47, 10.16], [0.62, 2.77, 9.29], [8.51, 10.15, 10.79], [8.13, 9.39, 0.47], [9.17, 10.75, 0.4], [5.7, 4.88, 5.24], [11.74, 0.91, 6.23], [5.59, 6.05, 8.68], [10.39, 3.52, 6.47], [4.96, 1.6, 2.29], [3.09, 10.83, 8.27], [10.36, 0.88, 9.5], [11.63, 1.16, 4.44]], "Si": [[2.02, 3.69, 6.61], [9.43, 9.91, 4.77], [3.93, 5.31, 4.44], [10.57, 4.01, 0.13], [1.04, 8.07, 5.12], [3.83, 10.19, 3.34], [2.43, 3.94, 0.49], [0.07, 8.66, 7.16], [6.52, 10.6, 7.01], [8.61, 4.12, 8.96], [2.0, 5.79, 7.63], [5.65, 3.06, 5.93], [5.02, 11.42, 5.09], [8.95, 2.03, 6.39], [7.66, 0.48, 8.04], [5.55, 8.41, 3.83], [3.26, 0.14, 6.64], [2.9, 6.91, 5.8], [10.26, 0.39, 7.51], [7.63, 7.14, 3.13], [10.7, 3.04, 4.56], [1.55, 1.63, 3.43], [3.89, 9.66, 0.95], [0.22, 7.16, 1.75], [8.4, 6.85, 6.52], [2.26, 3.71, 4.31], [11.48, 6.67, 3.93], [9.75, 9.27, 9.51], [10.44, 6.39, 0.29], [3.52, 0.01, 9.96], [8.44, 7.47, 0.95], [7.96, 8.73, 7.82], [0.28, 1.08, 0.23], [6.64, 9.46, 10.89], [5.96, 8.02, 9.12], [10.03, 10.0, 7.06], [4.22, 6.64, 2.54], [1.34, 11.88, 5.24], [2.33, 6.23, 1.11], [4.88, 8.09, 6.09], [11.26, 7.53, 10.26], [5.76, 4.99, 1.8], [9.39, 7.58, 4.51], [11.7, 6.54, 8.18], [4.92, 7.62, 0.29], [2.29, 11.76, 0.11], [11.43, 11.08, 9.84], [7.02, 4.92, 3.74], [10.55, 3.02, 9.85], [5.81, 1.49, 4.12], [0.66, 9.46, 1.75], [7.59, 10.79, 1.83], [4.65, 9.6, 7.94], [8.65, 3.25, 3.35], [0.26, 4.48, 3.52], [6.13, 6.18, 6.71], [4.04, 2.21, 9.47], [1.53, 9.94, 3.88], [6.7, 5.02, 9.98], [1.45, 8.71, 10.62], [3.82, 2.36, 7.17], [8.57, 0.22, 10.23], [6.12, 0.52, 1.08], [7.2, 10.31, 4.15], [4.58, 3.17, 1.05], [11.19, 10.7, 0.35], [7.4, 1.77, 11.52], [3.05, 7.07, 10.89], [6.77, 6.18, 0.08], [10.17, 0.01, 3.67], [3.29, 0.51, 2.21], [8.18, 1.16, 4.37], [3.63, 5.59, 9.24], [9.88, 5.25, 7.36], [0.46, 3.15, 1.44], [5.1, 11.06, 11.4], [0.12, 2.63, 7.31], [7.17, 2.7, 7.69], [5.68, 3.09, 10.8], [8.92, 2.71, 1.11], [9.81, 0.51, 1.41], [2.31, 3.65, 10.04], [1.34, 9.98, 8.67]]}}, "density": {"method": "It's an input.", "g_per_cm3": 2.46}, "pressure": {"method": "The static pressure at that density, in r²SCAN+rVV10 by our DFT code.", "known_error": "It was within 1.5 GPa of VASP's in 19 films. It depends on the quench, and isn't a prediction of a deposited film's stress.", "gpa": 1.7}, "thermal_conductivity": {"method": "Calculated by the harmonic theory of Allen and Feldman, in r²SCAN+rVV10 without spin, by our plane-wave PAW DFT code. That relaxed the cell's atoms again at its volume, to 0.003 eV/Å, and found its force constants by perturbation theory, at 500 eV and the k-point (¼, ¼, ¼). They were interpolated to 4×4×4 wavevectors. The long-ranged forces of the Born charges are left out in this cell, where the filled and empty levels at that k-point, which may be a defect's, lie within 0.5 eV, and the levels there are smeared by 0.05 eV. A mode's diffusivity sums its couplings to the others by the heat flux, and we gave that sum's delta function a Gaussian's standard deviation of 1.2 meV, which is four spacings of the lower half of the modes. The modes have Bose–Einstein statistics, and the structure is frozen at every temperature. Anharmonicity, the long free paths of sound waves, any electrons' heat and a film's interfaces are left out.", "known_error": "It failed its check, and can read far too low. For 17 films of silicon nitride, silicon and carbon at room temperature, it gave a median 0.7 of the measured value, and 0.4 to 1.0 for eight in ten. It told them apart no better than one constant does. Hydrogenated silicon came out at a third of the measured value, and a bulk diamond-like carbon at under a tenth. Three carbon films read 0.8 to 1.5 at room temperature, and 0.4 to 0.9 at 100 K.", "cautions": ["Some of these results are doubtful; see the notes after them."], "at_300_k_w_per_m_k": 0.734, "along_x_y_and_z_at_300_k_w_per_m_k": [0.739, 0.718, 0.746], "by_temperature_w_per_m_k": {"100 K": 0.436, "150 K": 0.578, "200 K": 0.658, "250 K": 0.705, "300 K": 0.734, "400 K": 0.767, "500 K": 0.783, "600 K": 0.792}, "notes_on_the_results": {"cautions": ["In this cell, halving or doubling the Gaussian changes the value at 100 K by 11%."]}}, "run_times": ["r²SCAN+rVV10 relaxation, perturbation theory and Allen–Feldman sums in our DFT code (97 atoms): 577 s on 16 vCPUs (AMD EPYC)."]}